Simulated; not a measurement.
{"series": "A free film of a compound in the phase rutile (P4₂/mnm) with (101) faces, 3 layers of cations thick, at its crystal's own lattice, bare", "what_changes": "the compound", "about": "These values are gathered from the members' own records, and the series may have further members that aren't given here. A pair of members is compared in the methods that have both. The methods disagree on it if two put it in opposite orders, each by more than any stated margin, and it's otherwise too close to tell if one is within that margin. Signs are counted likewise. A percentage is null where the mean size is within the margin. Agreement between methods doesn't show that they're right.", "quantities": [{"quantity": "the mean surface energy of its two faces, in J/m²", "methods_and_checks": ["Single points, in VASP unless another code is named, on r²SCAN+rVV10 structures that the learned potential PET-MAD searched, at 0 K with static nuclei. One-shot HSE06 is HSE06's energy and levels on r²SCAN+rVV10's orbitals, without self-consistency. r²SCAN+rVV10's bare surface energies, as means over Wulff shapes, against 17 measured on oxides, nearly all by calorimetry on powders: 28% off on average (our mark is 25%), and 7 are too large in size; the changes between them are 79% off (mark 50%), and 37 of 49 go the right way. This missed our marks. The measurements disagree too: monoclinic ZrO2 has 3.45 J/m² by its heat of solution (Radha et al., 2009), and 1.93 by that of adsorbing water (Drazin and Castro, 2015). r²SCAN+rVV10's shifts of the outer atoms, against 18 from diffraction on TiO2, Al2O3, MgO and ZnO: 64% off on average (our mark is 40%), and 12 are too large in size; 16 of 18 have the right sign. This missed our marks. A search with twice the effort, from another seed, found a lower form, by over 0.02 J/m², in 0 of 40 bare films that keep their phase. The largest gain was 0.00 J/m², or 0% of their mean surface energy. The records give the forms so found, but a film with no such start may have missed as much."], "members": [{"member": "TiO2", "r²SCAN+rVV10": 1.595, "r²SCAN": 1.383, "PBEsol": 1.27, "LDA": 1.495, "one-shot HSE06": 1.271, "HSE06": 1.278}, {"member": "SnO2", "r²SCAN+rVV10": 1.938, "r²SCAN": 1.735, "PBEsol": 1.571, "LDA": 1.811, "one-shot HSE06": 1.656, "HSE06": 1.639, "PBEsol in Quantum ESPRESSO": 1.573}, {"member": "GeO2", "note": "A film that we count as having left this phase is 0.21 J/m² lower in r²SCAN+rVV10. Any faces with which it leaves its phase are passed over, so its faces needn't be those that it has at other thicknesses.", "r²SCAN+rVV10": 2.074, "r²SCAN": 1.805, "PBEsol": 1.625, "LDA": 1.959, "one-shot HSE06": 1.592, "HSE06": 1.583}], "agreement": {"margin": 0.02, "all methods": {"on_each_member's_sign": {"agree": 3, "disagree": 0}, "on_each_pair's_order": {"agree": 2, "disagree": 1}}, "r²SCAN against r²SCAN+rVV10": {"on_each_member's_sign": {"agree": 3, "disagree": 0}, "on_each_pair's_order": {"agree": 3, "disagree": 0}, "mean_difference": -0.228, "mean_absolute_difference_as_percent_of_the_mean_size": 12.2, "mean_absolute_difference_in_changes_between_members_as_percent_of_their_mean_size": 13.8}, "PBEsol against r²SCAN+rVV10": {"on_each_member's_sign": {"agree": 3, "disagree": 0}, "on_each_pair's_order": {"agree": 3, "disagree": 0}, "mean_difference": -0.38, "mean_absolute_difference_as_percent_of_the_mean_size": 20.3, "mean_absolute_difference_in_changes_between_members_as_percent_of_their_mean_size": 25.9}, "LDA against r²SCAN+rVV10": {"on_each_member's_sign": {"agree": 3, "disagree": 0}, "on_each_pair's_order": {"agree": 3, "disagree": 0}, "mean_difference": -0.114, "mean_absolute_difference_as_percent_of_the_mean_size": 6.1, "mean_absolute_difference_in_changes_between_members_as_percent_of_their_mean_size": 5.6}, "one-shot HSE06 against r²SCAN+rVV10": {"on_each_member's_sign": {"agree": 3, "disagree": 0}, "on_each_pair's_order": {"agree": 2, "disagree": 1}, "mean_difference": -0.363, "mean_absolute_difference_as_percent_of_the_mean_size": 19.4, "mean_absolute_difference_in_changes_between_members_as_percent_of_their_mean_size": 41.8}, "HSE06 against r²SCAN+rVV10": {"on_each_member's_sign": {"agree": 3, "disagree": 0}, "on_each_pair's_order": {"agree": 2, "disagree": 1}, "mean_difference": -0.369, "mean_absolute_difference_as_percent_of_the_mean_size": 19.7, "mean_absolute_difference_in_changes_between_members_as_percent_of_their_mean_size": 40.1}}}, {"quantity": "the film's energy over the compound's usual crystal, in meV per cation", "methods_and_checks": ["Single points, in VASP unless another code is named, on r²SCAN+rVV10 structures that the learned potential PET-MAD searched, at 0 K with static nuclei. One-shot HSE06 is HSE06's energy and levels on r²SCAN+rVV10's orbitals, without self-consistency. r²SCAN+rVV10's bare surface energies, as means over Wulff shapes, against 17 measured on oxides, nearly all by calorimetry on powders: 28% off on average (our mark is 25%), and 7 are too large in size; the changes between them are 79% off (mark 50%), and 37 of 49 go the right way. This missed our marks. The measurements disagree too: monoclinic ZrO2 has 3.45 J/m² by its heat of solution (Radha et al., 2009), and 1.93 by that of adsorbing water (Drazin and Castro, 2015). r²SCAN+rVV10's shifts of the outer atoms, against 18 from diffraction on TiO2, Al2O3, MgO and ZnO: 64% off on average (our mark is 40%), and 12 are too large in size; 16 of 18 have the right sign. This missed our marks. A search with twice the effort, from another seed, found a lower form, by over 0.02 J/m², in 0 of 40 bare films that keep their phase. The largest gain was 0.00 J/m², or 0% of their mean surface energy. The records give the forms so found, but a film with no such start may have missed as much."], "members": [{"member": "TiO2", "r²SCAN+rVV10": 829.3, "r²SCAN": 719.1, "PBEsol": 660.5, "LDA": 777.0, "one-shot HSE06": 660.7, "HSE06": 664.4}, {"member": "SnO2", "r²SCAN+rVV10": 1096.1, "r²SCAN": 981.4, "PBEsol": 888.6, "LDA": 1024.3, "one-shot HSE06": 936.6, "HSE06": 926.8}, {"member": "GeO2", "note": "A film that we count as having left this phase is 0.21 J/m² lower in r²SCAN+rVV10. Any faces with which it leaves its phase are passed over, so its faces needn't be those that it has at other thicknesses.", "r²SCAN+rVV10": 999.2, "r²SCAN": 870.1, "PBEsol": 783.0, "LDA": 944.0, "one-shot HSE06": 767.2, "HSE06": 762.9}], "agreement": {"margin": 3.0, "all methods": {"on_each_member's_sign": {"agree": 3, "disagree": 0}, "on_each_pair's_order": {"agree": 3, "disagree": 0}}, "r²SCAN against r²SCAN+rVV10": {"on_each_member's_sign": {"agree": 3, "disagree": 0}, "on_each_pair's_order": {"agree": 3, "disagree": 0}, "mean_difference": -118.0, "mean_absolute_difference_as_percent_of_the_mean_size": 12.1, "mean_absolute_difference_in_changes_between_members_as_percent_of_their_mean_size": 7.1}, "PBEsol against r²SCAN+rVV10": {"on_each_member's_sign": {"agree": 3, "disagree": 0}, "on_each_pair's_order": {"agree": 3, "disagree": 0}, "mean_difference": -197.0, "mean_absolute_difference_as_percent_of_the_mean_size": 20.3, "mean_absolute_difference_in_changes_between_members_as_percent_of_their_mean_size": 17.8}, "LDA against r²SCAN+rVV10": {"on_each_member's_sign": {"agree": 3, "disagree": 0}, "on_each_pair's_order": {"agree": 3, "disagree": 0}, "mean_difference": -59.8, "mean_absolute_difference_as_percent_of_the_mean_size": 6.1, "mean_absolute_difference_in_changes_between_members_as_percent_of_their_mean_size": 7.3}, "one-shot HSE06 against r²SCAN+rVV10": {"on_each_member's_sign": {"agree": 3, "disagree": 0}, "on_each_pair's_order": {"agree": 3, "disagree": 0}, "mean_difference": -187.0, "mean_absolute_difference_as_percent_of_the_mean_size": 19.2, "mean_absolute_difference_in_changes_between_members_as_percent_of_their_mean_size": 27.2}, "HSE06 against r²SCAN+rVV10": {"on_each_member's_sign": {"agree": 3, "disagree": 0}, "on_each_pair's_order": {"agree": 3, "disagree": 0}, "mean_difference": -190.0, "mean_absolute_difference_as_percent_of_the_mean_size": 19.5, "mean_absolute_difference_in_changes_between_members_as_percent_of_their_mean_size": 26.8}}}, {"quantity": "the film's gap, in eV", "methods_and_checks": ["Single points, in VASP unless another code is named, on r²SCAN+rVV10 structures that the learned potential PET-MAD searched, at 0 K with static nuclei. One-shot HSE06 is HSE06's energy and levels on r²SCAN+rVV10's orbitals, without self-consistency. The crystals' ionisation energies in HSE06, one-shot or self-consistent, against 9 from photoemission on oxides and GaN: 7% off on average (our mark is 10%), and 3 are too large in size; the changes between them are 71% off (mark 50%), and 24 of 27 go the right way. This missed our marks. A search with twice the effort, from another seed, found a lower form, by over 0.02 J/m², in 0 of 40 bare films that keep their phase. The largest gain was 0.00 J/m², or 0% of their mean surface energy. The records give the forms so found, but a film with no such start may have missed as much. One-shot gaps are wider than self-consistent ones by 10% in TiO2, 32% in CeO2, and within 5% of them in our other compounds that had both."], "members": [{"member": "TiO2", "r²SCAN+rVV10": 2.29, "one-shot HSE06": 3.93, "HSE06": 3.49}, {"member": "SnO2", "r²SCAN+rVV10": 1.29, "one-shot HSE06": 2.3, "HSE06": 2.3}, {"member": "GeO2", "note": "A film that we count as having left this phase is 0.21 J/m² lower in r²SCAN+rVV10. Any faces with which it leaves its phase are passed over, so its faces needn't be those that it has at other thicknesses.", "r²SCAN+rVV10": 2.38, "one-shot HSE06": 3.61, "HSE06": 3.63}], "agreement": {"margin": 0.05, "all methods": {"on_each_member's_sign": {"agree": 3, "disagree": 0}, "on_each_pair's_order": {"agree": 2, "disagree": 1}}, "one-shot HSE06 against r²SCAN+rVV10": {"on_each_member's_sign": {"agree": 3, "disagree": 0}, "on_each_pair's_order": {"agree": 2, "disagree": 1}, "mean_difference": 1.29, "mean_absolute_difference_as_percent_of_the_mean_size": 65.1, "mean_absolute_difference_in_changes_between_members_as_percent_of_their_mean_size": 57.8}, "HSE06 against r²SCAN+rVV10": {"on_each_member's_sign": {"agree": 3, "disagree": 0}, "on_each_pair's_order": {"agree": 3, "disagree": 0}, "mean_difference": 1.15, "mean_absolute_difference_as_percent_of_the_mean_size": 58.1, "mean_absolute_difference_in_changes_between_members_as_percent_of_their_mean_size": 22.0}}}, {"quantity": "the crystal's ionisation energy through the film's faces, as their mean, in eV", "methods_and_checks": ["Single points, in VASP unless another code is named, on r²SCAN+rVV10 structures that the learned potential PET-MAD searched, at 0 K with static nuclei. One-shot HSE06 is HSE06's energy and levels on r²SCAN+rVV10's orbitals, without self-consistency. The crystals' ionisation energies in HSE06, one-shot or self-consistent, against 9 from photoemission on oxides and GaN: 7% off on average (our mark is 10%), and 3 are too large in size; the changes between them are 71% off (mark 50%), and 24 of 27 go the right way. This missed our marks. A search with twice the effort, from another seed, found a lower form, by over 0.02 J/m², in 0 of 40 bare films that keep their phase. The largest gain was 0.00 J/m², or 0% of their mean surface energy. The records give the forms so found, but a film with no such start may have missed as much. One-shot gaps are wider than self-consistent ones by 10% in TiO2, 32% in CeO2, and within 5% of them in our other compounds that had both."], "members": [{"member": "TiO2", "r²SCAN+rVV10": 6.88, "one-shot HSE06": 7.56, "HSE06": 7.6}, {"member": "SnO2", "r²SCAN+rVV10": 7.92, "one-shot HSE06": 8.79, "HSE06": 8.75}, {"member": "GeO2", "note": "A film that we count as having left this phase is 0.21 J/m² lower in r²SCAN+rVV10. Any faces with which it leaves its phase are passed over, so its faces needn't be those that it has at other thicknesses.", "r²SCAN+rVV10": 7.54, "one-shot HSE06": 8.44, "HSE06": 8.4}], "agreement": {"margin": 0.05, "all methods": {"on_each_member's_sign": {"agree": 3, "disagree": 0}, "on_each_pair's_order": {"agree": 3, "disagree": 0}}, "one-shot HSE06 against r²SCAN+rVV10": {"on_each_member's_sign": {"agree": 3, "disagree": 0}, "on_each_pair's_order": {"agree": 3, "disagree": 0}, "mean_difference": 0.817, "mean_absolute_difference_as_percent_of_the_mean_size": 11.0, "mean_absolute_difference_in_changes_between_members_as_percent_of_their_mean_size": 21.2}, "HSE06 against r²SCAN+rVV10": {"on_each_member's_sign": {"agree": 3, "disagree": 0}, "on_each_pair's_order": {"agree": 3, "disagree": 0}, "mean_difference": 0.803, "mean_absolute_difference_as_percent_of_the_mean_size": 10.8, "mean_absolute_difference_in_changes_between_members_as_percent_of_their_mean_size": 13.5}}}, {"quantity": "the mean surface stress, in N/m", "methods_and_checks": ["Single points, in VASP unless another code is named, on r²SCAN+rVV10 structures that the learned potential PET-MAD searched, at 0 K with static nuclei. One-shot HSE06 is HSE06's energy and levels on r²SCAN+rVV10's orbitals, without self-consistency. It hasn't been checked against measurements. A search with twice the effort, from another seed, found a lower form, by over 0.02 J/m², in 0 of 40 bare films that keep their phase. The largest gain was 0.00 J/m², or 0% of their mean surface energy. The records give the forms so found, but a film with no such start may have missed as much."], "members": [{"member": "TiO2", "r²SCAN+rVV10": 0.7}, {"member": "SnO2", "r²SCAN+rVV10": 2.98}, {"member": "GeO2", "note": "A film that we count as having left this phase is 0.21 J/m² lower in r²SCAN+rVV10. Any faces with which it leaves its phase are passed over, so its faces needn't be those that it has at other thicknesses.", "r²SCAN+rVV10": -0.68}]}]}